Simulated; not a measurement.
{"formula": "Pd5SiSb", "space_group": "P4/mmm", "property": "electric field gradients and quadrupole couplings", "method": {"name": "r²SCAN", "program": "our DFT code", "known_error": "In our tests on 74 crystals, 83 quadrupole couplings of various elements lay typically 10% from the measured ones, and within 25% four times in five, though small ones can be far off."}, "notes": ["The gradients are for atoms at rest. Vzz is the tensor's principal value of largest size. A coupling is the size of eQVzz/h, for the isotope's tabulated quadrupole moment Q (Stone, IAEA, INDC(NDS)-0833, 2021). A site's number counts its element's sites in the structure's order.", "Spin–orbit coupling is left out, which can move the gradients at and beside Sb. In our tests it moved some heavy elements' by next to nothing, and Bi's in Bi₂Se₃ by over half."], "caution": "Some of these results are doubtful; see the notes after them.", "values": {"sites": {"Pd1": {"Vzz_1e21_V_per_m2": -6.67, "asymmetry": 0.0, "isotope": "105Pd", "quadrupole_coupling_size_MHz": 106, "highest_NQR_line_MHz": 31.9}, "Pd2": {"Vzz_1e21_V_per_m2": -3.04, "asymmetry": 0.44, "isotope": "105Pd", "quadrupole_coupling_size_MHz": 48.6, "highest_NQR_line_MHz": 14.1}, "Si": {"Vzz_1e21_V_per_m2": -0.09, "asymmetry": 0.0}, "Sb": {"Vzz_1e21_V_per_m2": 5.01, "asymmetry": 0.0, "Vzz_axis": "along c", "isotope": "121Sb", "quadrupole_coupling_size_MHz": 65.7, "highest_NQR_line_MHz": 19.7}}}, "structure": {"cell": {"a": 3.979, "c": 6.982}, "sites": [["Pd", "1a", 0, 0, 0], ["Pd", "4i", 0, 0.5, 0.2974], ["Si", "1b", 0, 0, 0.5], ["Sb", "1c", 0.5, 0.5, 0]], "relaxed_in": "r²SCAN", "starting_structure": "a calculated one from the Alexandria database"}, "ground_state": {"method": "r²SCAN", "program": "our DFT code", "energy_above_hull_meV_per_atom": 3, "magnetic_order": "none"}, "notes_on_the_results": {"notes": ["By Löwdin's projections, Sb's p orbital along the axis of Vzz holds 1.08 electrons, and the two across it 1.10 each on average. These counts move charge from anions to cations, so they compare only between sites with like neighbours, and to about 0.03 electron. In our tests an imbalance of under 0.2 electron followed the gradient poorly.", "The gradient at Pd1 and Pd2 is what is left of large parts that cancel. In our repeats of gradients over 0.3 × 10²¹ V/m² that passed our other checks, our DFT code's and VASP's sizes differed by over a quarter at 3 of 36 sites of Pd and 12 of 55 of Pt.", "At Pd1, Pd2 and Si, a coarser mesh of k-points may change the gradient by up to a quarter, or by 0.04 × 10²¹ V/m² where it is small."]}, "run_times": {"this_property": ["Our DFT code, r²SCAN single point with electric field gradients (7 atoms, 3,584 k-points): 11 s on 16 vCPUs (AMD EPYC).", "Our DFT code, r²SCAN single point with electric field gradients (7 atoms, 1,690 k-points): 27 s on 4 vCPUs (Intel Xeon).", "Our DFT code, r²SCAN single point (7 atoms, 810 k-points): 17 s on 4 vCPUs (AMD EPYC).", "Together these used 5.9 vCPU-minutes."]}}